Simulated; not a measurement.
{"formula": "PdTe4", "space_group": "Pmna", "property": "band gap", "method": {"name": "HSE06, without phonons or spin–orbit coupling, but for the values that name the coupling", "program": "dft", "known_error": "In our tests HSE06 closed several narrow gaps, of up to 0.3 eV, and an optical one of 0.75 eV. A zero can also be false where the real crystal has a lower symmetry."}, "notes": ["The calculation keeps the crystal's symmetry, so it could miss a gap that needs orbitals or charges to order, or atoms to pair."], "structure": {"cell": {"a": 7.358, "b": 7.009, "c": 5.452}, "sites": [["Pd", "2a", 0, 0, 0], ["Te", "4g", 0.25, 0.205, 0.25], ["Te", "4h", 0, 0.2923, 0.6781]], "relaxed_in": "r²SCAN+rVV10", "starting_structure": "a calculated one from the Alexandria database"}, "values": {"band_gap_eV": 0.0, "band_gap_with_spin_orbit_eV": 0.0}, "ground_state": {"method": "r²SCAN+rVV10", "program": "dft", "energy_above_hull_meV_per_atom": 69, "band_gap_eV": 0.0, "band_gap_with_spin_orbit_eV": 0.0, "magnetic_order": "none"}, "notes_on_the_results": {"notes": ["When HSE06 is made self-consistent with spin–orbit coupling, there is still no gap."]}, "run_times": {"this_property": ["HSE06 single point with band energies (10 atoms, 54 k-points, bands at 10 k-points): 2.4 min on 16 vCPUs (AMD EPYC).", "HSE06 single point (10 atoms, 54 k-points): 33 s on 16 vCPUs (AMD EPYC).", "r²SCAN+SOC single point with band energies (10 atoms, 96 k-points, with a search for the band edges over many further k-points): 37 s on 16 vCPUs (AMD EPYC).", "HSE06+SOC single point with band energies (10 atoms, 54 k-points, bands at 4 k-points): 12 min on 32 vCPUs (AMD EPYC).", "r²SCAN single point, 2 runs (10 atoms): 9 s (36 k-points) and 32 s (336 k-points) on 4 vCPUs (AMD EPYC).", "r²SCAN single point with band energies (10 atoms, 160 k-points, bands at 170 k-points): 13 s on 16 vCPUs (AMD EPYC).", "Together these used 7.4 vCPU-hours."]}}